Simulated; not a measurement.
{"formula": "Sc3GeTe2", "space_group": "Fddd", "property": "Bader charges", "method": {"name": "r²SCAN, with Bader's analysis of the density", "program": "our DFT code", "known_error": "In our tests on over 100 crystals, our DFT code's and VASP's mean charges of an element differed by 0.01 e in the median, and by about 0.3 e at most, in perchlorates, where our DFT code's match a calculation with all the electrons."}, "notes": ["A Bader charge is not an oxidation state: in a salt it's usually smaller, and in an alloy it also counts how the atoms share the space.", "Our own script averages the atoms' charges, and gives any maximum of the density on a bond between two like atoms of a non-metal or metalloid to those atoms.", "Electrons between the atoms, as in an electride, count as an atom's unless the density has a maximum there.", "The values leave out spin–orbit coupling."], "values": {"mean_charges_e": {"Sc": 1.58, "Ge": -2.03, "Te": -1.36}, "mean_basin_volumes_Å3": {"Sc": 12.2, "Ge": 32.8, "Te": 37.6}}, "structure": {"origin_choice": 2, "cell": {"a": 8.202, "b": 11.561, "c": 24.369}, "sites": [["Sc", "16e", 0.3449, 0.125, 0.125], ["Sc", "32h", 0.1099, 0.3605, 0.2138], ["Ge", "16g", 0.125, 0.125, 0.0415], ["Te", "16g", 0.125, 0.125, 0.3783], ["Te", "16g", 0.125, 0.125, 0.5442]], "relaxed_in": "r²SCAN", "starting_structure": "a calculated one from the Alexandria database"}, "ground_state": {"method": "r²SCAN", "program": "our DFT code", "energy_above_hull_meV_per_atom": 0, "magnetic_order": "none"}, "run_times": {"this_property": ["Our DFT code, r²SCAN single point with Bader charges (24 atoms, 144 k-points): 54 s on 16 vCPUs (AMD EPYC)."]}}